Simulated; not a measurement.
{"defect": "interstitial H", "place": "2.8 Å inside the electrode from interface 1", "stack": "monoclinic HfO₂(001) between TiN(111) electrodes", "series": ["Interstitial H, in a stack of monoclinic HfO₂(001) between TiN(111) electrodes, by its depth", "Interstitial H inside the electrode, for monoclinic HfO₂ between electrodes, by the electrode"], "model": "The clean cell has 356 atoms and an area of 159 Å², with sides of 15.3 and 10.4 Å. It repeats the electrode and the oxide with no vacuum, so it's a shorted capacitor with two interfaces, whose outer planes of metal are 18.3 Å apart. The electrode is 7 atomic planes of rock-salt TiN(111), ending in Ti. It's strained by +2.5% and 0.0% in the plane, to fit the oxide, which has r²SCAN's lattice. The oxide has its exact formula, with no further oxygen for the electrode. From interface 1 to 2, its planes of 12 cations have 12, 24, 24, 24, 24, 24 and 12 O atoms before, between and after them. The learned potential PET-MAD annealed its faces from 2200 K, with springs that kept the electrode whole and the layers from mixing. r²SCAN took the lowest of 3 such stacks, tried 28 local disturbances on it (none of the last round lowered it by over 0.06 eV), and relaxed its atoms and period. It is one model, and a real interface has many structures.", "method": "Plane-wave PAW DFT, with waves that fade out about a cutoff of 510 eV and end at 561, a shifted 2×2×1 k-mesh and 0.2 eV of Gaussian smearing, extrapolated to none. The meta-GGA r²SCAN relaxed all the atoms. The screened hybrid HSE06, the meta-GGA LAK and the GGA PBEsol are single points on its structures. Each functional's last run had a search for lower electronic states, and a free spin unless a note says otherwise. A hybrid gives the oxide the widest gap of these, and is the least suited to the metal. The learned potential PET-MAD tried it in 14 voids of this region, and relaxed 26 more starts around the best. r²SCAN relaxed 5 of the resulting forms. Before r²SCAN's lowest form was chosen, another learned potential relaxed 64 distortions of the best so far, which gave no new form to try. The lattice is the clean stack's. Every formation energy includes r²SCAN's step to a 4×4×1 mesh, which is +0.00 eV. The oxide's band edges are its bulk's in the same functional, lined up by the potential at its inner atoms. The cell is neutral, so any charge on the defect comes from the electrodes, whose Fermi level sets it. Every value is for this cell's 6.3 × 10¹³ defects per cm², with no correction to a lone defect. Inside the oxide that density favours smaller charges, lowers a positive defect's levels and raises a negative one's. No value has vibrations or temperature.", "known_errors": "Against 10 measured barriers for electrons, in stacks with stoichiometric interfaces, HSE06 was 1.34 eV off on average (42% of their size), mostly too low. That failed our check, as it did no better between like cases than predicting no change. Against 8 measured barriers for electrons, in stacks with oxidised interfaces, HSE06 was 0.80 eV off on average (25% of their size), mostly too low. That failed our check, as it did no better between like cases than predicting no change. A defect's shift of the barrier had the measured sign in 9 of 9 cases in HSE06, as a median over sites, though 7 of those medians were under 0.1 eV. No formation energy or size of a shift was checked. Where this model's barriers differ from a real gate's, a defect inside the oxide can take another charge there, and its energy differs by about its charge times that. In r²SCAN, doubling the cell's area (at one k-point) lowered the formation energies of charged defects inside the oxide by 0.07 to 0.21 eV in HfO₂ (four cases, averaging 3.5% of their mean size) and by 0.4 to 0.5 eV in SiO₂ (three, 23%). It moved two in amorphous Al₂O₃ by −0.1 and +0.7 eV, the second of which had rebuilt the small cell's glass, and two at an interface by up to 0.06 eV. A harder search, from other random starts, agreed within 0.02 eV in 22 of 23 sampled cases, and lowered one O vacancy in a glass by 1.4 eV (23%). Both used only PET-MAD. Further starts from another learned potential lowered 5 of 50 cases by over 0.1 eV, by a median of 0.4 eV (19%) and up to 4.8, and the method says whether this case had those. No search annealed, so a lower form can still be missed, above all in a glass.", "notes": ["In PBEsol the oxide's inner atoms hold a little charge at the Fermi level, in the tails of the electrode's states or in states of their own.", "HSE06 gave no result. It ran out of memory or crashed, on the largest machine too."], "conventions": "A formation energy exchanges atoms with H₂ molecules. Edges and peaks count from the Fermi level, and the near atoms' places from the defect, with z rising through the oxide from interface 1 to 2. The barrier runs from the Fermi level to the oxide's conduction edge. The bands' shift fades towards a far electrode because the two are shorted. The barrier's shift follows that of the bands back to the nearer interface, and a positive one raises the electrode's effective work function.", "formation_energy_eV": {"LAK": 2.35, "r²SCAN": 2.28, "PBEsol": 2.07}, "electron_barrier_of_the_clean_interface_eV": {"LAK": 0.58, "r²SCAN": 0.5, "PBEsol": 0.34}, "shift_of_that_barrier_eV": {"LAK": 0.03, "r²SCAN": 0.02, "PBEsol": 0.02}, "agreement_of_the_functionals": {"formation_energy": "the same sign in all, with a spread of 0.28 eV, or 13% of its mean size", "shift_of_the_barrier": "within 0.02 eV of zero in some, with a spread of 0.01 eV"}, "relaxed_structure": {"r²SCAN": {"bonds_angstrom": {"H357": {"Ti93": 1.73, "Ti92": 1.79, "Ti88": 1.8, "Ti50": 1.99}}, "largest_move_of_a_host_atom_angstrom": {"within 5 Å": 0.26, "beyond": 0.03}, "near_atoms_angstrom": {"H357": [0.0, 0.0, 0.0], "Ti93": [-0.03, 1.68, 0.44], "Ti92": [1.49, -0.86, 0.48], "Ti88": [-1.51, -0.87, 0.44], "N110": [-0.02, -0.06, 1.92], "Ti50": [-0.01, -0.03, -1.99], "N70": [-0.01, -1.84, -0.81], "N75": [1.63, 0.89, -0.82], "N71": [-1.64, 0.88, -0.83], "Ti135": [1.53, 0.9, 2.76], "Ti131": [-1.58, 0.82, 2.76], "Ti130": [-0.02, -1.84, 2.84], "N111": [-1.54, 2.55, 1.64], "N115": [1.54, 2.57, 1.63], "N113": [1.54, -2.6, 1.64], "N109": [-1.56, -2.63, 1.63], "N114": [3.06, 0.0, 1.65]}}}, "other_minima_without_the_electronic_search": {"r²SCAN": [{"eV_higher": 0.04, "bonded_to": "four Ti"}]}, "electrons": {"LAK": {"oxide_edges_nearest_the_defect_in_the_clean_stack_eV": {"valence": -4.22, "conduction": 0.58}, "bader_charges": {"H357": -0.44, "Ti93": 1.82, "Ti92": 1.85, "Ti88": 1.83, "Ti50": 1.83}, "their_changes_from_the_clean_stack": {"Ti93": -0.05, "Ti92": -0.03, "Ti88": -0.03, "Ti50": -0.02}, "spin_on_the_near_atoms_muB": 0.03, "shift_of_the_oxide's_bands_eV_by_distance_from_that_interface": {"4 Å": 0.02, "6 Å": 0.02, "9 Å": 0.02, "12 Å": 0.02, "14 Å": 0.01}}, "r²SCAN": {"oxide_edges_nearest_the_defect_in_the_clean_stack_eV": {"valence": -4.09, "conduction": 0.5}, "bader_charges": {"H357": -0.4, "Ti93": 1.75, "Ti92": 1.78, "Ti88": 1.76, "Ti50": 1.76}, "their_changes_from_the_clean_stack": {"Ti93": -0.05, "Ti92": -0.03, "Ti88": -0.04, "Ti50": -0.02}, "spin_on_the_near_atoms_muB": 0.01, "shift_of_the_oxide's_bands_eV_by_distance_from_that_interface": {"4 Å": 0.01, "6 Å": 0.02, "9 Å": 0.02, "12 Å": 0.01, "14 Å": 0.01}}, "PBEsol": {"oxide_edges_nearest_the_defect_in_the_clean_stack_eV": {"valence": -3.63, "conduction": 0.34}, "bader_charges": {"H357": -0.35, "Ti93": 1.65, "Ti92": 1.68, "Ti88": 1.66, "Ti50": 1.67}, "their_changes_from_the_clean_stack": {"Ti93": -0.05, "Ti92": -0.04, "Ti88": -0.04, "Ti50": -0.02}, "spin_on_the_near_atoms_muB": 0.0, "shift_of_the_oxide's_bands_eV_by_distance_from_that_interface": {"4 Å": 0.01, "6 Å": 0.01, "9 Å": 0.01, "12 Å": 0.01, "14 Å": 0.01}}}, "run_times": ["survey of an interstitial's places with the learned potential PET-MAD (357 atoms): 176 s on 16 vCPUs (AMD EPYC).", "search of the defect's forms with the learned potential PET-MAD (357 atoms): 468 s on 16 vCPUs (AMD EPYC).", "relaxation with r²SCAN, 5 runs (356 to 357 atoms): 173 to 4,097 s each on 32 vCPUs (AMD EPYC, AMD EPYC 9755).", "single point with r²SCAN (356 atoms): 2,931 s on 32 vCPUs (AMD EPYC).", "run in the DFT code that needed a larger machine (357 atoms): 5,120 s on 32 vCPUs (AMD EPYC 9755).", "relaxation with r²SCAN (357 atoms): 110 s on one H100.", "relaxations with a learned potential, and not DFT (357 atoms): 12 s on one shared H100.", "single point with r²SCAN, 2 runs (357 atoms): 118 to 120 s each on one H100.", "single point with r²SCAN (356 atoms): 140 s on one H200.", "single point with HSE06 (356 atoms): 3,213 s on one H200.", "single point with HSE06, with no result as it ran out of memory: 1,255 s on one H100.", "run in the DFT code that needed a larger machine (357 atoms): 7,330 s on 60 vCPUs (AMD EPYC).", "single point with LAK (356 atoms): 3,915 s on 32 vCPUs (AMD EPYC).", "single point with LAK (357 atoms): 159 s on one H100.", "single point with PBEsol (356 atoms): 675 s on 32 vCPUs (AMD EPYC).", "single point with PBEsol (357 atoms): 54 s on one H100."]}